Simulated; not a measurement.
{"formula": "NbFeRuZn", "space_group": "I-4m2", "property": "orbital make-up of the electronic states", "method": {"name": "r²SCAN, with Löwdin's projections of the states", "program": "our DFT code", "known_error": "In our tests on 61 crystals, our DFT code and VASP agreed within 0.05 eV on a centre and 1 point on a share nine times in ten, but another choice of orbitals often changes a share by 10 to 60% of itself, and typically moves a centre by 0.1 eV, or by 0.3 for an early metal's d and 0.7 for a metal's p."}, "notes": ["Our DFT code projects the states on free atoms' orbitals, made orthogonal by Löwdin's method, and our own script averages over energy, so counts and shares are approximate.", "A shell's centre is the mean energy of the middle 80% of its filled states, over all its element's atoms, and its marks are the means around their 10% and 90% points. Its count includes its share of the bonds, so a formally empty shell has one too.", "In our tests against measurement (in arXiv:1505.05245 and arXiv:2007.11150), r²SCAN put the d states of Zn and Cd 1.6 to 3.2 eV too high.", "Energies are from the Fermi level, and states are counted down to −12 eV, or −17 for Nb 4d and Zn 3d. A shell may have gaps between its marks, so its centre is a mean and needn't be a level. Weight in a distant band can pull a mark far out, and the centre too.", "Densities of states are of both spins, and are converged to about 5%, except beside narrow peaks and in dips. Those at the Fermi level are averaged over about 0.1 eV, so beside a steep edge they take in its tail.", "The rest of the states lies in shells that aren't named, such as most elements' outer s, or in no orbital, as between the atoms. Most metals' empty p shells aren't projected on, so their neighbours' counts and shares take in part of that weight.", "The remaining notes are on the crystal's structure and ground state.", "r²SCAN puts the magnetic metals Cr, Fe and Co too low in energy beside many of their compounds, so one that has been made can seem unstable, most of all where that element is among its competing phases.", "r²SCAN can give a metal moments that are too large, or that the real one lacks, and can choose the wrong order."], "structure": {"cell": {"a": 4.382, "c": 5.911}, "sites": [["Nb", "2a", 0, 0, 0], ["Fe", "2c", 0, 0.5, 0.25], ["Ru", "2d", 0, 0.5, 0.75], ["Zn", "2b", 0, 0, 0.5]], "relaxed_in": "r²SCAN", "starting_structure": "a calculated one from the Open Quantum Materials Database"}, "values": {"filled_shells": {"Nb 4d": {"electrons_per_atom": 4.5, "centre_eV": -2.64, "lower_mark_eV": -5.3, "upper_mark_eV": -0.7}, "Fe 3d": {"electrons_per_atom": 6.7, "centre_eV": -2.7, "lower_mark_eV": -4.2, "upper_mark_eV": -0.6}, "Ru 4d": {"electrons_per_atom": 7.5, "centre_eV": -2.54, "lower_mark_eV": -4.8, "upper_mark_eV": -1.0}, "Zn 3d": {"electrons_per_atom": 9.9, "centre_eV": -7.13, "lower_mark_eV": -7.3, "upper_mark_eV": -6.6}}, "states_at_the_fermi_level_per_eV_per_atom": 0.66, "mean_states_per_eV_per_atom_in_ranges_from_the_fermi_level": {"−1.5 to 0 eV": 0.83, "−0.3 to 0 eV": 0.6, "0 to 0.3 eV": 0.82, "0 to 1.5 eV": 0.51}, "shares_at_the_fermi_level_percent": {"Fe 3d": 52, "Ru 4d": 21, "Nb 4d": 11, "Zn 3d": 1, "the rest": 16}, "states_at_the_fermi_level_per_eV_per_atom_of_its_element": {"Nb 4d": 0.28, "Fe 3d": 1.37, "Ru 4d": 0.56, "Zn 3d": 0.02}}, "ground_state": {"method": "r²SCAN", "program": "our DFT code", "energy_above_hull_meV_per_atom": 122, "magnetic_order": "antiferromagnetic"}, "notes_on_the_results": {"notes": ["Within 1.5 eV of the Fermi level the density of states, per eV and atom and averaged over about 0.1 eV, is highest (1.28) at −0.95 eV. Within 1.5 eV of the Fermi level it is lowest (0.20) at +1.35 eV.", "The remaining notes are on the crystal's structure and ground state.", "The crystal's relaxation began in space group F-43m with 4 atoms in the primitive cell, and didn't keep that symmetry."]}, "run_times": {"this_property": ["Our DFT code, r²SCAN single point with density of states (8 atoms, 384 k-points, 2,475-point k-mesh for the density of states, spin-polarised): 1.7 min on 16 vCPUs (Intel Xeon)."]}}